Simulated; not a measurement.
{"property": "hyperfine couplings of a paramagnetic defect, as ESR and ENDOR would see them", "host": "β-Si₃N₄", "formula": "Si3N4", "defect": "As on a site of N", "symbol": "As_N", "charge": -3, "spin_S": "1/2", "lies_on": "site 2 of N's 2 kinds (3 Si at a mean 1.74 Å in the crystal)", "method": "Every coupling is calculated by DFT, and not measured, in the plane-wave PAW program VASP 6.6.1 (a patched build), with the tensors as in Szász, Hornos, Marsman and Gali (Phys. Rev. B 88, 075202). Each is under its method's name: the screened hybrid HSE06; DD-PBE0, an unscreened hybrid with a share of 1/ε∞ = 0.248 of exact exchange (with ε∞ from r²SCAN in our DFT code); the meta-GGA r²SCAN; or the GGA PBEsol. With less exact exchange a trapped carrier tends to spread further. The cell has 168 sites, on r²SCAN's lattice from our DFT code, with the Γ point alone, a cutoff of 400 eV and the PAW files As_GW, N and Si_GW. The starting structure and the spin came from an earlier search over sites, shapes and spins, in r²SCAN and HSE06 in our DFT code. HSE06 relaxed it at that spin, aiming at forces under 0.05 eV/Å. Each method was then made self-consistent at that one structure and spin, from HSE06's orbitals. The contact term includes VASP's perturbative term for the core's polarisation at N, which VASP finds with a GGA's potential in every method. It leaves out the frozen core's polarisation at As and Si. The calculation is scalar-relativistic, with no spin–orbit coupling, and so has no g shift and no orbital term. It has no vibrations either. Nuclear spins, moments and abundances are from EasySpin's table, after Stone (IAEA INDC(NDS)-0658 and 0650).", "lab_check": "For nuclei other than transition-metal guests' own, the method passed its check against 73 measured couplings of 45 centres: HSE06's median error in a coupling's size was 7%, with 65 within 30%. DD-PBE0's was 7%, r²SCAN's 10% and PBEsol's 19%. HSE06's median error in 16 measured quadrupole couplings' sizes was 8%, and 58 of 71 centres had the point group of their source's model. Signs weren't checked, and many of the measured values were read from abstracts or from others' tables. Another 8 measured centres have no finished calculation.", "known_error": "In tests in HSE06 on a few centres, the largest coupling of the atom with the most spin changed by up to 7% in a cell twice as large (5 centres, in SiC, AlN, Si₃N₄ and HfO₂), by up to 3% with a higher cutoff and finer grids (9 centres), and by under 1% when relaxed further (10). In the first two of those tests, weaker couplings changed by up to 11% and 6%. All of those were at the Γ point. For five more centres in smaller cells of InGaZnO₄, In₂O₃ and ZnO, three of them at a mean-value point, the higher cutoff and finer grids changed none by over 4%. In narrower gaps the spin reaches further, and the errors are larger: for Se⁺ in Si, in PBEsol, 512 sites on a mesh changed the nearest Si's coupling by about 20%, and a weaker one by over a factor of two. Each PAW file was tested on a few small radicals or free ions, against all-electron X2C in PySCF in the same functional, with the coupling's operator by our own code. Each isotope below has VASP's error in a for the worst test with s-like spin, and for the worst with pure p or d spin, whose a comes from polarisation alone, where there was such a test. Those errors are percentages of the all-electron HSE06 value, and a positive one lies on the side away from zero. With p or d spin, much of r²SCAN's and PBEsol's difference from HSE06 in a is this error in the core's treatment, so b and the atoms' spins compare the functionals more fairly. The field gradients weren't tested in that way. Quadrupole couplings of B, Zn, Ga, Ge and In may be somewhat off. Searching 47 defects again, with three times the random moves, found a state that was over 0.1 eV lower at 5 of their 154 stable charges (3%), all in oxides.", "definitions": "Couplings are for H = S·A·I, with the state's whole spin S, and include the sign of the isotope's magnetic moment. The isotropic part a is the contact term. The axial part b is half of the dipolar principal value of largest size, so an axial tensor has a + 2b along its axis and a − b across it. At g = 2, 28.0 MHz splits a line by 1 mT. Vzz is the electric field gradient's principal value of largest size, and η is |Vxx − Vyy|/|Vzz|. In the methods other than HSE06, b and Vzz are from the principal values whose axes lie nearest to HSE06's. An atom's spin is the net spin, in electrons, of all the space that is nearer to it than to any other atom, so a vacancy's is shared among its neighbours. The parts by angular momentum are those within its PAW sphere, which misses much of a diffuse orbital and can take in some of a neighbour's. Places are in Å from the defect's middle. They and the axes are in the Cartesian frame of the primitive cell below. A small v is a vacancy.", "notes": ["In the search this charge was never the lowest, at any Fermi level in the gap, so it would be seen only out of equilibrium, as after light or irradiation."], "structure_in_HSE06": {"in_words": "One As lies between the sites, with 4 Si at 2.28 to 2.67 Å and 4 N at 2.75 to 2.86 Å. A 3-fold site of N is empty, 1.97 Å from the As.", "atoms_as_element_x_y_z_spin": ["As 0.96 -0.08 0.21 0.24", "Si -0.96 0.84 -1.41 0.11", "Si -0.74 -1.50 -0.35 0.11", "Si -0.86 1.06 1.13 0.17"]}, "spin_on_all_atoms_by_element": {"HSE06": {"As": 0.24, "N": 0.26, "Si": 0.49}, "DD-PBE0": {"As": 0.24, "N": 0.26, "Si": 0.49}, "r²SCAN": {"As": 0.24, "N": 0.27, "Si": 0.5}, "PBEsol": {"As": 0.22, "N": 0.28, "Si": 0.5}}, "isotopes": {"⁷⁵As": {"I": "3/2", "γ/2π_MHz/T": 7.315, "Q_barn": 0.314, "natural_abundance_percent": 100.0, "tests_on_radicals": {"with s-like spin": {"all_electron_a_in_HSE06_MHz": 1127, "VASP's_error_percent": {"HSE06": 2, "r²SCAN": -3, "PBEsol": 3}}, "with pure p spin": {"all_electron_a_in_HSE06_MHz": -25.0, "VASP's_error_percent": {"HSE06": 43, "r²SCAN": 218, "PBEsol": -30}}, "VASP's_error_in_b_in_HSE06_percent": 1}}, "²⁹Si": {"I": "1/2", "γ/2π_MHz/T": -8.465, "natural_abundance_percent": 4.6832, "tests_on_radicals": {"with s-like spin": {"all_electron_a_in_HSE06_MHz": -416, "VASP's_error_percent": {"HSE06": 1, "r²SCAN": -5, "PBEsol": 2}}, "with pure p spin": {"all_electron_a_in_HSE06_MHz": -145, "VASP's_error_percent": {"HSE06": 3, "r²SCAN": -15, "PBEsol": 8}}, "VASP's_error_in_b_in_HSE06_percent": -1}}, "¹⁴N": {"I": "1", "γ/2π_MHz/T": 3.078, "Q_barn": 0.02044, "natural_abundance_percent": 99.632, "tests_on_radicals": {"with s-like spin": {"all_electron_a_in_HSE06_MHz": 127, "VASP's_error_percent": {"HSE06": 2, "r²SCAN": 13, "PBEsol": 5}}, "with pure p spin": {"all_electron_a_in_HSE06_MHz": 26.2, "VASP's_error_percent": {"HSE06": 6, "r²SCAN": 67, "PBEsol": 22}}, "VASP's_error_in_b_in_HSE06_percent": 3}}}, "about_the_shells": "No symmetry was imposed on the runs. The approximate point group has those of the crystal's operations that keep the nearby atoms within 0.07 Å (0.2 Å in a flexible network, if its bonds match), and the main spins and their couplings within 15%, in HSE06 or on a mesh if one was run. Spins and tensors are averaged over it, since the supercell and its k-point often have less symmetry than the defect. Where they split like nuclei by more than that, the group found is too low. A shell is the nuclei of one element that lie about as far from the defect's middle and whose principal values match within about 5% of the largest, by symmetry or by chance. Its values are their mean, and its place, neighbours and axis are those of one of them. Only the defect's own atoms, those with the most spin and the most strongly coupled are given, and none that lies nearly as close to the defect's image in the next cell. The values are for one frozen structure, whose spin can be gathered on fewer atoms than ESR finds. A real centre that hops or tunnels between like distortions shows their average, and one on another of the host's sites may differ.", "approximate_point_group": "C1", "shells": [{"nucleus": "⁷⁵As", "count": 1, "role": "the defect's own and the one with the most spin in HSE06", "place_Å": "0.96 -0.08 0.21", "neighbours": "2 Si at 2.28 to 2.33 Å", "spin_on_each_atom": {"HSE06": 0.245, "DD-PBE0": 0.245, "r²SCAN": 0.236, "PBEsol": 0.221}, "spin_in_its_sphere_in_HSE06": {"s": 0.001, "p": 0.149, "d": -0.001}, "isotropic_a_MHz": {"HSE06": -43.9, "DD-PBE0": -51.3, "r²SCAN": -45.4, "PBEsol": -23.7}, "axial_b_MHz": {"HSE06": 101, "DD-PBE0": 101, "r²SCAN": 100, "PBEsol": 92.5}, "principal_values_in_HSE06_MHz": [159, -147, -144], "axis_of_b_in_HSE06": "-0.35 0.89 0.28", "quadrupole_coupling_eQVzz/h_MHz": {"HSE06": -94.2, "DD-PBE0": -94.3, "r²SCAN": -86.9, "PBEsol": -86.0}, "η_in_HSE06": 0.57}, {"nucleus": "²⁹Si", "count": 1, "place_Å": "-0.86 1.06 1.13", "from_the_nearest_atom_with_the_most_spin_Å": 2.33, "neighbours": "3 N at 1.78 to 1.84 Å and 1 As at 2.33 Å", "spin_on_each_atom": {"HSE06": 0.167, "DD-PBE0": 0.167, "r²SCAN": 0.166, "PBEsol": 0.155}, "spin_in_its_sphere_in_HSE06": {"s": 0.026, "p": 0.041, "d": 0.017}, "isotropic_a_MHz": {"HSE06": -239, "DD-PBE0": -239, "r²SCAN": -256, "PBEsol": -252}, "axial_b_MHz": {"HSE06": -17.8, "DD-PBE0": -17.9, "r²SCAN": -18.1, "PBEsol": -14.7}, "principal_values_in_HSE06_MHz": [-275, -225, -218], "axis_of_b_in_HSE06": "0.36 -0.06 0.93"}, {"nucleus": "²⁹Si", "count": 1, "place_Å": "-0.74 -1.50 -0.35", "from_the_nearest_atom_with_the_most_spin_Å": 2.28, "neighbours": "3 N at 1.80 to 1.98 Å and 1 As at 2.28 Å", "spin_on_each_atom": {"HSE06": 0.11, "DD-PBE0": 0.11, "r²SCAN": 0.11, "PBEsol": 0.105}, "spin_in_its_sphere_in_HSE06": {"s": 0.017, "p": 0.033, "d": 0.007}, "isotropic_a_MHz": {"HSE06": -157, "DD-PBE0": -156, "r²SCAN": -159, "PBEsol": -161}, "axial_b_MHz": {"HSE06": -13.3, "DD-PBE0": -13.4, "r²SCAN": -13.5, "PBEsol": -11.3}, "principal_values_in_HSE06_MHz": [-183, -146, -141], "axis_of_b_in_HSE06": "-0.51 0.78 -0.36"}, {"nucleus": "²⁹Si", "count": 1, "place_Å": "-0.96 0.84 -1.41", "from_the_nearest_atom_with_the_most_spin_Å": 2.67, "neighbours": "3 N at 1.86 to 1.88 Å", "spin_on_each_atom": {"HSE06": 0.114, "DD-PBE0": 0.115, "r²SCAN": 0.114, "PBEsol": 0.112}, "spin_in_its_sphere_in_HSE06": {"s": -0.003, "p": 0.026, "d": 0.019}, "isotropic_a_MHz": {"HSE06": 38.1, "DD-PBE0": 37.8, "r²SCAN": 13.6, "PBEsol": -7.31}, "axial_b_MHz": {"HSE06": -13.4, "DD-PBE0": -13.5, "r²SCAN": -13.6, "PBEsol": -11.2}, "principal_values_in_HSE06_MHz": [53.1, 50.0, 11.2], "axis_of_b_in_HSE06": "-0.05 0.61 0.79"}, {"nucleus": "²⁹Si", "count": 1, "place_Å": "1.15 2.51 -0.21", "from_the_nearest_atom_with_the_most_spin_Å": 2.63, "neighbours": "4 N at 1.75 to 1.79 Å", "spin_on_each_atom": {"HSE06": 0.031, "DD-PBE0": 0.031, "r²SCAN": 0.033, "PBEsol": 0.032}, "spin_in_its_sphere_in_HSE06": {"s": 0.002, "p": 0.006, "d": 0.004}, "isotropic_a_MHz": {"HSE06": -20.3, "DD-PBE0": -20.3, "r²SCAN": -22.6, "PBEsol": -24.7}, "axial_b_MHz": {"HSE06": -2.96, "DD-PBE0": -2.96, "r²SCAN": -3.27, "PBEsol": -3.04}, "principal_values_in_HSE06_MHz": [-26.2, -17.6, -17.1], "axis_of_b_in_HSE06": "0.20 0.97 -0.13"}, {"nucleus": "¹⁴N", "count": 1, "place_Å": "-2.37 2.08 1.29", "from_the_nearest_atom_with_the_most_spin_Å": 4.11, "neighbours": "3 Si at 1.70 to 1.82 Å", "spin_on_each_atom": {"HSE06": 0.051, "DD-PBE0": 0.051, "r²SCAN": 0.052, "PBEsol": 0.048}, "spin_in_its_sphere_in_HSE06": {"s": 0.006, "p": 0.027}, "isotropic_a_MHz": {"HSE06": 17.9, "DD-PBE0": 17.9, "r²SCAN": 19.4, "PBEsol": 15.1}, "core's_part_of_a_in_HSE06_MHz": -1.83, "axial_b_MHz": {"HSE06": 2.24, "DD-PBE0": 2.25, "r²SCAN": 2.31, "PBEsol": 1.99}, "principal_values_in_HSE06_MHz": [22.4, 15.7, 15.6], "axis_of_b_in_HSE06": "-0.56 0.50 0.66", "quadrupole_coupling_eQVzz/h_MHz": {"HSE06": -2.25, "DD-PBE0": -2.25, "r²SCAN": -2.22, "PBEsol": -2.06}, "η_in_HSE06": 0.07}, {"nucleus": "²⁹Si", "count": 1, "place_Å": "-2.56 -4.02 -0.21", "from_the_nearest_atom_with_the_most_spin_Å": 5.29, "neighbours": "4 N at 1.71 to 1.75 Å", "spin_on_each_atom": {"HSE06": 0.004, "DD-PBE0": 0.004, "r²SCAN": 0.004, "PBEsol": 0.004}, "spin_in_its_sphere_in_HSE06": {"s": 0.002, "p": 0.001, "d": 0.001}, "isotropic_a_MHz": {"HSE06": -15.0, "DD-PBE0": -14.9, "r²SCAN": -15.1, "PBEsol": -18.2}, "axial_b_MHz": {"HSE06": -0.62, "DD-PBE0": -0.62, "r²SCAN": -0.6, "PBEsol": -0.54}, "principal_values_in_HSE06_MHz": [-16.2, -14.4, -14.3], "axis_of_b_in_HSE06": "-0.31 0.94 0.17"}, {"nucleus": "²⁹Si", "count": 1, "place_Å": "1.64 -2.87 -1.68", "from_the_nearest_atom_with_the_most_spin_Å": 3.44, "neighbours": "4 N at 1.71 to 1.75 Å", "spin_on_each_atom": {"HSE06": 0.007, "DD-PBE0": 0.007, "r²SCAN": 0.007, "PBEsol": 0.008}, "spin_in_its_sphere_in_HSE06": {"s": 0.001, "p": 0.003, "d": 0.001}, "isotropic_a_MHz": {"HSE06": -12.3, "DD-PBE0": -12.4, "r²SCAN": -13.5, "PBEsol": -12.7}, "axial_b_MHz": {"HSE06": -1.18, "DD-PBE0": -1.18, "r²SCAN": -1.25, "PBEsol": -1.27}, "principal_values_in_HSE06_MHz": [-14.7, -11.3, -11.1], "axis_of_b_in_HSE06": "0.98 -0.20 0.08"}], "agreement_between_methods": {"about": "Each is against HSE06. The overlap is 1 − Σ|s − s′|/Σ(|s| + |s′|) over all atoms, and is 1 where their spins are the same. The counts and the mean are over the shells above that have a principal value of 5 MHz or more in HSE06, and the mean is of the changes' sizes, in the principal value whose axis lies nearest to that of HSE06's largest. DD-PBE0 has nearly HSE06's share of exact exchange in this host, so their agreement is little test.", "DD-PBE0": {"overlap_of_the_atoms'_spins": 1.0, "shells_with_the_same_sign_of_a": "8 of 8", "same_strongest_shell": true, "mean_change_in_the_largest_principal_value_percent": 1}, "r²SCAN": {"overlap_of_the_atoms'_spins": 0.98, "shells_with_the_same_sign_of_a": "8 of 8", "same_strongest_shell": true, "mean_change_in_the_largest_principal_value_percent": 11}, "PBEsol": {"overlap_of_the_atoms'_spins": 0.95, "shells_with_the_same_sign_of_a": "7 of 8", "same_strongest_shell": true, "mean_change_in_the_largest_principal_value_percent": 19}}, "host_crystal": {"space_group": "P6_3/m", "primitive_cell_Å": ["0.0000 0.0000 -2.9061", "3.8027 -6.5865 0.0000", "-7.6055 0.0000 0.0000"], "supercell_matrix": [[0, 2, 1], [0, 1, -1], [-4, -1, 0]], "nearest_image_Å": 13.2}, "run_times": ["a rough start in PBEsol or PBEsol+U, an HSE06 relaxation, and the couplings in HSE06 and then in the three other methods, in VASP (168 atoms): 2,199 s on 16 vCPUs (AMD EPYC)."]}